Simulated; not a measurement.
{"formula": "LiTi2O4", "space_group": "Fd-3m", "property": "the optical frequencies, with the atoms that move in each", "method": {"name": "lattice dynamics at Γ, starting from the crystal as relaxed in LAK", "program": "VASP 6.6.1", "run_in": "LAK", "as_run": ["VASP calculated the vibrations at Γ from displacements in LAK, for the relaxed crystal, in its magnetic order."], "in_general": "The harmonic frequencies at the zone centre of the primitive cell are calculated in the ground state's own method and magnetic order, for a metal or an insulator. They leave out the longitudinal shift, anharmonicity and the rest of the zone, so they can't show that a crystal is stable. Against 15 or more crystals' measurements, r²SCAN's and HSE06's highest frequency was typically 2 or 3% off, more if soft. Our DFT code gives the force constants, or VASP the forces on displaced atoms, from which our own scripts take them. The scripts impose the crystal's symmetry and the acoustic sum rule, and find the modes.", "caveats": ["The ground state's runs didn't search the filling of the open d or f shell, so a state of lower energy, perhaps with a gap, may have been missed."]}, "notes": ["VASP calculated the vibrations at Γ from displacements in LAK, for the relaxed crystal, in its magnetic order."], "structure": {"origin_choice": 2, "cell": {"a": 8.442}, "sites": [["Li", "8a", 0.125, 0.125, 0.125], ["Ti", "16d", 0.5, 0.5, 0.5], ["O", "32e", 0.2626, 0.2626, 0.2626]], "relaxed_in": "LAK", "starting_structure": "a measured one from the Crystallography Open Database"}, "values": {"lowest_optical_vibration_at_Γ_in_cm⁻¹": 118, "highest_vibration_at_Γ_without_the_longitudinal_shift_in_cm⁻¹": 642}, "notes_on_the_results": {"notes": ["Optical vibrations at Γ in cm⁻¹, each with the element that has the largest share of its kinetic energy: 118 (×3, 91% Ti), 198 (×2, 100% Ti), 284 (×3, 66% Ti), 369 (×3, 91% O), 369 (×3, 74% Li), 388 (×2, 100% O), 391 (×3, 44% O), 395 (×3, 100% O), 422 (×3, 43% O), 468 (×3, 74% O), 469 (×2, 100% O), 498 (84% Ti), 506 (×3, 100% O), 569 (×3, 60% O), 602 (84% O), 642 (100% O).", "Each element's frequency in cm⁻¹, if one of its atoms moved in every primitive cell, all in step, with the other atoms held, as a root mean square over sites and directions: Li 387, Ti 309 and O 445. The root mean square of all the frequencies at Γ, with the three acoustic ones as zero, is 402 cm⁻¹."]}, "run_times": {"this_calculation": ["VASP, LAK forces in one displaced cell for Γ phonons, 6 runs (14 atoms, 9×9×9 k-mesh, spin-polarised): 30 to 59 min each on 16 vCPUs (AMD EPYC), summing to 4.5 h."]}}